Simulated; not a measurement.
{"formula": "Ba3Pt8Ag", "space_group": "R3m", "property": "optical response and colour of a metal", "method": {"name": "r²SCAN", "program": "dft", "known_error": "In our tests on 21 metals, its reflectance near 633 nm missed the measured one by 4 percentage points in the median, but by 19 to 28 in copper, TiN and AuAl₂, and in an earlier test by 38 in VN."}, "notes": ["The spectrum is that of independent particles, without local fields or spin–orbit coupling. The free electrons' damping isn't calculated, but taken as 0.1 eV. The transitions between bands are smeared by 0.1 eV, and their lifetimes, which would smooth peaks and dips, are left out.", "A reflectance is a flat surface's at normal incidence, and the colour is that of its mirror reflection in daylight. They and ε are means over polarisations. The film is free-standing and has that mean ε, and the sunlight is AM1.5G. The sphere is far smaller than the wavelength, and a value for a range is a mean over photon energy.", "The lowest plasmon is taken as the first energy at which ε₁ rises through zero with an ε₂ under 2, or under 5 if that zero is sharp. The strongest peak of energy loss can lie far higher. Over 8 eV ε₁ often grazes zero, so the plasmon can be many eV wide, and another zero could have counted. Its energy hasn't been tested against measurement."], "values": {"unscreened_plasma_energy_of_free_electrons_eV": 3.93, "least_unscreened_plasma_energy_over_polarisations_eV": 3.85, "polarisation_of_plasmon_and_onset": "none, as they are those of the mean ε", "lowest_plasmon_eV": 11.48, "interband_onset_eV": null, "reflectance_percent": {"450 nm": 46, "550 nm": 56, "633 nm": 57, "650 nm": 56}, "permittivity_at_633_nm": {"ε1": 0.6, "ε2": 25}, "interband_ε2": {"0.5 eV": 38, "0.75 eV": 29, "1 eV": 19, "1.25 eV": 18, "1.5 eV": 21, "2 eV": 25, "3 eV": 11, "5 eV": 7.3}, "colour_CIELAB": {"L*": 80, "a*": -3, "b*": 10, "C*": 10}, "sunlight_absorbed_by_an_opaque_piece_percent": 45, "daylight_through_a_10_nm_film_percent": 23, "width_of_hyperbolic_range_eV": 0.0, "absorption_of_a_small_sphere_in_water_um2_per_um3": {"400 to 700 nm": 17, "700 to 1350 nm": 5.8}, "mean_interband_ε2_from_800_to_2500_nm": 24}, "structure": {"cell": {"a": 5.559, "c": 27.254}, "sites": [["Ba", "3a", 0, 0, 0], ["Ba", "3a", 0, 0, 0.1272], ["Ba", "3a", 0, 0, 0.5071], ["Pt", "3a", 0, 0, 0.3146], ["Pt", "3a", 0, 0, 0.8151], ["Pt", "9b", 0.1661, 0.8339, 0.9008], ["Pt", "9b", 0.1681, 0.8319, 0.396], ["Ag", "3a", 0, 0, 0.631]], "relaxed_in": "r²SCAN", "starting_structure": "a calculated one from the Alexandria database"}, "ground_state": {"method": "r²SCAN", "program": "dft", "energy_above_hull_meV_per_atom": 26, "magnetic_order": "none"}, "notes_on_the_results": {"notes": ["The free electrons' plasma energy is 3.93 eV (3.9 across c and 4.1 along c). The mean ε₁ first rises through zero at 1.08 eV, but with an ε₂ of 20 that is too damped to count as a plasmon. The lowest zero that is sharp, or has little loss, is the plasmon at 11.48 eV.", "Up to 8 eV, the mean ε₂ of the transitions between bands has a local peak of 25 at 1.9 eV. It is already over 1 at 0.3 eV, the lowest energy that is looked at, so no onset is given. A clear window, in which it stays under 1 just above the plasmon, is looked for only where the plasmon lies under 5 eV.", "At 633 nm, by axis, ε is −0.20 + 25i across c and 2.2 + 26i along c.", "The absorption of a small sphere of it in water has no strong, clear peak between 0.5 and 5 eV, but rises to 59 μm² per μm³ by 5 eV. The sphere's plasmon needs ε₁ near −3.5 and a small ε₂.", "From 3.85 eV to 4.35 eV, ε₁ is negative for one polarisation and positive for another, and that is the widest of several such stretches. But to count as hyperbolic it has to be larger in size than ε₂ in both, and no such range is 0.05 eV wide. Within that stretch it comes nearest at 4.24 eV, where ε is 0.25 + 8.5i across c and −0.43 + 7.7i along c."]}, "run_times": {"this_property": ["r²SCAN single point with independent-particle optics (12 atoms, 256 k-points, 223 bands, k·p interpolation between the k-points): 5.1 min on 4 vCPUs (Intel Xeon)."]}}